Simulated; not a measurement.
{"material": "amorphous SiO₂/largely crystalline HfO₂ with an oxide layer of 75% Zr and 25% B", "family": "dipole layers between amorphous silica and largely crystalline hafnia", "design": {"dopant": "B", "codopant": "Zr", "share": 75}, "added_cations_1e14_per_cm2": {"B": 1.81, "Zr": 5.44}, "method": "Learned potentials made this structure. NEP89 quenched the two films, and PET-MAD relaxed them, and then, with every mass set to 25 u, melted the middle of the stack at 5000 K, held it at 3200 K for 4.5 ps, cooled it to 1400 K in 9 ps and then to 100 K, and relaxed it. r²SCAN at 500 eV (PAW, Γ point, dipole correction) then relaxed it for up to 12 steps, towards 0.12 eV/Å. Atoms tagged 0 stayed where the potentials put them, and those tagged 2 moved as one body. The undoped stacks' and crystalline oxides' values were calculated beforehand in the DFT code, with the same PAW files. A threshold shift is the vacuum step of a blank, which is the same stack with a layer of HfO₂, less this stack's.", "check_against_measurements": "This method missed its check: for six elements, differences between mean shifts were 0.32 V off, where 0.25 was allowed and predicting no change gives 0.44. That supports a large change's direction, and not its size. The other quantities are unchecked. No measured shift was compared for B. No measured shift was compared for Zr.", "limits": "There is no silicon channel, gate metal or fixed charge, and the layer was put at the interface by hand. The potentials have no explicit long-range electrostatics. PET-MAD's energies favour large dipoles more than r²SCAN's do, so it probably exaggerates differences between layers. The slab's free faces can set its gap. The melt's height is fixed by an assumed volume for each oxide, which the added thickness mostly repeats.", "note": "This is one small glass. Its step scatters from glass to glass by 0.6 to 1.2 V, depending on the layer, so only the mean of many is a prediction. A state's shares are as the DFT code divides it among the atoms, and another division would give other shares.", "zero_of_the_shifts": "The blank only adds HfO₂ to HfO₂, which should shift nothing, yet its vacuum step lies 0.26 ± 0.05 V from that of the stack with no layer, for an unknown cause. So the zero of these shifts is unsure by about that much, and those from the blank were mostly more negative than the measured ones. This layer's mean shift is negative from the blank and positive from the stack with no layer, so the calculation doesn't show which way it moves a threshold.", "threshold_shift_of_all_cells_V": {"mean": -0.106, "standard_error": 0.074, "cells": 128, "mean_from_the_stack_with_no_layer": 0.158}, "r2SCAN": {"vacuum_step_hafnia_less_silica_eV": -0.187, "slab_gap_eV": 3.138, "highest_filled_state_shares": {"O": 0.96, "Si": 0.0, "Hf": 0.04, "Zr": 0.0, "B": 0.0}, "lowest_empty_state_shares": {"O": 0.3, "Si": 0.02, "Hf": 0.0, "Zr": 0.67, "B": 0.01}, "threshold_shift_V": -0.915, "largest_force_left_eV_per_angstrom": 0.085, "dopants": {"B": {"effective_coordination_number": 3.86, "oxygen_bond_angstrom": 1.466, "share_of_its_oxygens_on_Si": 0.5, "share_of_its_oxygens_on_Hf": 0.62}, "Zr": {"effective_coordination_number": 5.06, "oxygen_bond_angstrom": 2.068, "share_of_its_oxygens_on_Si": 0.5, "share_of_its_oxygens_on_Hf": 0.57}}, "Si_O_Si_bridges": 39, "oxygens_on_one_Si": 18, "O_O_bonds": 0}, "structure_from_the_learned_potentials": {"cell_angstrom": [10.5, 10.5, 29.0], "elements": "O Si O Si O O Si Si O Si O Si O O O O Si O O O O Si Si O O O Si O O O O O Si O O O O Si O O O O Si O O Si Si Si O O O Si O O Si O O O O O O Si Si O O O O O Si Si Si Si O O O O O Hf O Hf O Hf O O O O Hf O O O Hf O O O Hf Hf O O O O O Hf O O O Hf O O O O O Hf Hf Hf Hf Hf Hf O O Hf O O O O Hf Hf O Hf O O Hf O Hf O O O O Hf Hf Hf O O O O O Zr O O O B Zr O O O O O O Zr O Zr B Zr O Zr O O O", "tags": "11000111100000111010100001100110101010001001010000001100100111111111110012121112111122121221121111122122122212211212212221221212222211112212121111111111111111111111111", "positions_angstrom": [[7.215, 9.182, 19.125], [6.894, 3.734, 10.846], [5.775, 4.204, 5.562], [0.482, 7.724, 6.206], [7.397, 4.171, 7.572], [2.652, 3.724, 10.017], [5.54, 9.454, 10.997], [0.713, 0.38, 13.994], [4.646, 3.139, 14.358], [7.151, 4.893, 6.126], [1.87, 5.605, 8.441], [2.647, 4.184, 8.452], [4.549, 8.046, 6.464], [10.038, 4.964, 7.437], [6.726, 2.706, 9.614], [5.884, 3.392, 12.045], [6.264, 6.722, 9.867], [0.224, 9.252, 5.661], [7.746, 7.558, 9.681], [6.677, 8.81, 7.576], [6.743, 9.959, 9.99], [1.114, 0.074, 6.114], [10.056, 5.0, 5.806], [2.691, 8.866, 8.367], [0.391, 0.531, 7.482], [0.426, 4.194, 11.519], [2.038, 4.08, 11.493], [0.072, 7.45, 7.781], [1.223, 1.496, 5.333], [10.233, 6.168, 9.939], [9.626, 9.25, 11.209], [8.544, 4.627, 5.302], [2.756, 9.235, 9.949], [0.797, 4.043, 5.326], [2.886, 2.893, 16.69], [3.434, 2.932, 5.617], [5.526, 7.78, 10.856], [5.918, 7.465, 7.095], [4.088, 4.281, 7.716], [10.306, 6.548, 5.324], [0.67, 7.387, 12.499], [8.363, 1.619, 7.667], [0.286, 5.98, 8.462], [9.862, 1.02, 9.853], [2.669, 10.062, 6.167], [6.087, 3.328, 13.667], [9.507, 0.617, 8.29], [7.537, 9.067, 8.922], [5.611, 6.534, 8.387], [2.092, 7.518, 6.154], [8.942, 9.605, 8.394], [4.738, 3.371, 6.52], [4.874, 0.02, 15.292], [9.498, 3.355, 13.61], [7.131, 2.637, 8.057], [1.788, 3.089, 7.579], [8.439, 3.588, 11.22], [5.706, 2.26, 7.29], [6.842, 6.506, 6.158], [8.019, 9.342, 14.262], [4.151, 9.962, 10.329], [4.34, 10.015, 16.726], [2.27, 7.063, 12.197], [6.582, 5.3, 10.472], [2.442, 3.074, 12.65], [2.709, 7.931, 10.932], [5.794, 9.989, 12.473], [1.5, 10.15, 10.321], [0.068, 0.053, 10.974], [9.484, 4.217, 12.278], [1.808, 2.898, 5.942], [3.081, 8.616, 6.801], [8.966, 9.426, 17.319], [2.073, 8.972, 23.694], [9.563, 4.558, 19.875], [5.573, 8.97, 23.69], [1.6, 2.345, 18.964], [9.962, 2.5, 19.551], [9.498, 0.376, 19.726], [3.824, 2.572, 23.257], [2.223, 5.192, 20.027], [2.899, 4.008, 18.337], [4.469, 2.914, 19.143], [0.933, 10.088, 17.48], [3.826, 4.042, 21.866], [7.326, 4.041, 21.875], [9.367, 8.741, 15.501], [2.082, 6.529, 23.639], [7.803, 2.48, 19.08], [0.323, 4.045, 21.878], [7.323, 2.568, 23.261], [3.55, 8.618, 16.525], [5.282, 5.327, 19.999], [9.073, 6.528, 23.646], [3.776, 6.829, 19.597], [0.22, 5.247, 16.108], [8.99, 5.784, 12.49], [4.975, 8.264, 19.197], [1.851, 7.699, 19.349], [2.077, 3.72, 23.686], [7.327, 1.316, 21.675], [0.572, 9.385, 19.253], [3.832, 6.57, 21.68], [0.316, 1.319, 21.68], [5.352, 0.029, 19.918], [5.576, 5.159, 22.163], [0.321, 9.29, 21.881], [7.326, 6.568, 21.684], [0.257, 7.124, 14.942], [3.822, 9.29, 21.874], [9.071, 3.719, 23.694], [6.962, 5.491, 16.042], [0.391, 6.111, 19.363], [3.825, 7.821, 23.267], [3.688, 1.108, 19.541], [0.323, 7.824, 23.274], [9.073, 5.16, 22.17], [1.024, 4.748, 17.848], [5.575, 1.276, 23.626], [7.324, 7.82, 23.271], [3.822, 1.315, 21.675], [5.725, 9.968, 17.624], [7.326, 9.288, 21.876], [5.575, 6.526, 23.64], [8.987, 2.534, 15.373], [0.322, 2.572, 23.264], [8.031, 7.316, 16.125], [5.574, 10.404, 22.157], [0.326, 6.571, 21.689], [9.071, 8.971, 23.698], [2.072, 10.407, 22.163], [5.571, 3.718, 23.687], [8.257, 7.616, 18.24], [2.098, 10.416, 20.089], [7.091, 2.031, 13.916], [7.319, 5.849, 18.237], [2.072, 1.28, 23.631], [9.072, 10.408, 22.164], [6.454, 4.085, 18.895], [2.076, 5.161, 22.164], [0.538, 3.144, 15.657], [9.07, 1.277, 23.637], [8.841, 4.454, 16.136], [10.104, 6.691, 17.523], [0.403, 0.723, 12.435], [9.42, 7.262, 11.281], [2.209, 5.181, 15.22], [6.897, 4.563, 14.269], [7.621, 1.143, 16.243], [5.787, 9.4, 19.014], [2.691, 3.203, 14.63], [9.822, 1.956, 17.607], [9.68, 7.851, 19.647], [1.982, 1.106, 14.72], [3.394, 0.53, 17.592], [0.669, 9.222, 14.179], [5.301, 6.49, 15.41], [3.51, 6.77, 15.818], [5.99, 4.039, 17.044], [1.29, 1.48, 16.918], [1.01, 7.821, 13.945], [6.531, 0.133, 14.262], [3.585, 5.882, 17.733], [7.891, 0.546, 18.134], [10.009, 0.691, 15.056], [2.507, 7.555, 13.787], [2.659, 5.553, 11.916]]}, "structure_after_r2SCAN": {"cell_angstrom": [10.5, 10.5, 29.0], "elements": "O Si O Si O O Si Si O Si O Si O O O O Si O O O O Si Si O O O Si O O O O O Si O O O O Si O O O O Si O O Si Si Si O O O Si O O Si O O O O O O Si Si O O O O O Si Si Si Si O O O O O Hf O Hf O Hf O O O O Hf O O O Hf O O O Hf Hf O O O O O Hf O O O Hf O O O O O Hf Hf Hf Hf Hf Hf O O Hf O O O O Hf Hf O Hf O O Hf O Hf O O O O Hf Hf Hf O O O O O Zr O O O B Zr O O O O O O Zr O Zr B Zr O Zr O O O", "tags": "11000111100000111010100001100110101010001001010000001100100111111111110012121112111122121221121111122122122212211212212221221212222211112212121111111111111111111111111", "positions_angstrom": [[7.238, 8.897, 18.964], [6.909, 3.701, 10.825], [5.775, 4.204, 5.562], [0.482, 7.724, 6.206], [7.397, 4.171, 7.572], [2.666, 3.64, 9.969], [5.554, 9.415, 11.0], [0.749, 0.171, 13.912], [4.699, 2.927, 14.274], [7.151, 4.893, 6.126], [1.87, 5.605, 8.441], [2.647, 4.184, 8.452], [4.549, 8.046, 6.464], [10.038, 4.964, 7.437], [6.73, 2.679, 9.597], [5.887, 3.266, 11.971], [6.281, 6.699, 9.86], [0.224, 9.252, 5.661], [7.746, 7.539, 9.646], [6.677, 8.81, 7.576], [6.731, 9.951, 9.976], [1.114, 0.074, 6.114], [10.056, 5.0, 5.806], [2.691, 8.866, 8.367], [0.391, 0.531, 7.482], [0.458, 4.128, 11.474], [2.063, 3.952, 11.452], [0.072, 7.45, 7.781], [1.223, 1.496, 5.333], [10.19, 6.116, 9.924], [9.604, 9.172, 11.167], [8.544, 4.627, 5.302], [2.77, 9.163, 9.954], [0.797, 4.043, 5.326], [2.912, 2.616, 16.556], [3.434, 2.932, 5.617], [5.55, 7.746, 10.855], [5.918, 7.465, 7.095], [4.088, 4.281, 7.716], [10.306, 6.548, 5.324], [0.719, 7.235, 12.378], [8.363, 1.619, 7.667], [0.286, 5.98, 8.462], [9.879, 0.984, 9.853], [2.669, 10.062, 6.167], [6.129, 3.136, 13.579], [9.507, 0.617, 8.29], [7.537, 9.067, 8.922], [5.611, 6.534, 8.387], [2.092, 7.518, 6.154], [8.942, 9.605, 8.394], [4.738, 3.371, 6.52], [4.894, -0.205, 15.138], [9.546, 3.22, 13.539], [7.131, 2.637, 8.057], [1.788, 3.089, 7.579], [8.461, 3.572, 11.166], [5.706, 2.26, 7.29], [6.842, 6.506, 6.158], [8.112, 9.103, 14.148], [4.142, 9.906, 10.366], [4.359, 9.744, 16.549], [2.318, 6.914, 12.094], [6.591, 5.274, 10.471], [2.458, 2.879, 12.542], [2.754, 7.789, 10.832], [5.863, 9.907, 12.465], [1.487, 10.032, 10.326], [0.056, -0.036, 10.943], [9.522, 4.132, 12.246], [1.808, 2.898, 5.942], [3.081, 8.616, 6.801], [9.026, 9.15, 17.22], [2.094, 8.63, 23.498], [9.586, 4.245, 19.684], [5.594, 8.628, 23.494], [1.619, 2.068, 18.814], [10.009, 2.192, 19.405], [9.528, 0.066, 19.533], [3.845, 2.231, 23.06], [2.246, 4.883, 19.851], [2.942, 3.717, 18.205], [4.517, 2.594, 18.948], [0.981, 9.777, 17.258], [3.847, 3.7, 21.669], [7.346, 3.699, 21.678], [9.435, 8.495, 15.407], [2.103, 6.187, 23.442], [7.828, 2.162, 18.91], [0.344, 3.703, 21.681], [7.343, 2.226, 23.064], [3.559, 8.355, 16.344], [5.283, 4.999, 19.796], [9.093, 6.186, 23.449], [3.809, 6.53, 19.425], [0.258, 4.989, 15.952], [9.045, 5.696, 12.514], [5.018, 7.941, 19.006], [1.873, 7.39, 19.156], [2.098, 3.379, 23.49], [7.348, 0.974, 21.478], [0.599, 9.07, 19.033], [3.852, 6.229, 21.483], [0.336, 0.977, 21.483], [5.367, -0.286, 19.71], [5.597, 4.818, 21.966], [0.342, 8.949, 21.684], [7.347, 6.227, 21.487], [0.33, 6.91, 14.818], [3.843, 8.948, 21.677], [9.092, 3.378, 23.498], [6.999, 5.259, 15.911], [0.418, 5.812, 19.195], [3.845, 7.48, 23.07], [3.713, 0.803, 19.372], [0.344, 7.482, 23.077], [9.094, 4.819, 21.973], [1.081, 4.496, 17.666], [5.595, 0.935, 23.43], [7.344, 7.479, 23.074], [3.843, 0.974, 21.478], [5.757, 9.64, 17.423], [7.346, 8.946, 21.679], [5.596, 6.184, 23.443], [9.034, 2.311, 15.274], [0.342, 2.231, 23.068], [8.068, 7.073, 15.989], [5.595, 10.062, 21.96], [0.346, 6.229, 21.492], [9.092, 8.63, 23.502], [2.092, 10.066, 21.966], [5.592, 3.377, 23.49], [8.276, 7.328, 18.098], [2.107, 10.105, 19.88], [7.16, 1.86, 13.816], [7.34, 5.565, 18.091], [2.092, 0.939, 23.434], [9.092, 10.066, 21.967], [6.491, 3.777, 18.716], [2.097, 4.819, 21.968], [0.578, 2.885, 15.525], [9.09, 0.936, 23.441], [8.872, 4.205, 16.029], [10.131, 6.425, 17.351], [0.388, 0.616, 12.399], [9.387, 7.189, 11.295], [2.24, 4.928, 15.048], [6.943, 4.396, 14.118], [7.659, 0.858, 16.098], [5.81, 9.09, 18.82], [2.737, 2.955, 14.527], [9.865, 1.683, 17.457], [9.712, 7.545, 19.482], [2.042, 0.859, 14.61], [3.426, 0.254, 17.425], [0.714, 9.024, 14.052], [5.339, 6.256, 15.281], [3.545, 6.496, 15.69], [6.062, 3.739, 16.858], [1.32, 1.196, 16.774], [1.067, 7.635, 13.841], [6.644, -0.043, 14.272], [3.628, 5.578, 17.567], [7.913, 0.246, 18.015], [10.061, 0.467, 14.982], [2.554, 7.38, 13.68], [2.73, 5.407, 11.847]]}, "run_times": ["melt and quench of 2 cells with the learned potential PET-MAD, 64 runs (167 atoms): 2,121 to 6,222 s each on 4 vCPUs (AMD EPYC, Intel Xeon).", "r²SCAN relaxation, 128 runs (167 atoms): 126 to 1,137 s each on 16 vCPUs (AMD EPYC, Intel Xeon).", "HSE06 single point, 4 runs (167 atoms): 639 to 1,405 s each on 16 vCPUs (AMD EPYC, Intel Xeon)."]}